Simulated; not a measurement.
{"formula": "Sm5Ir2O12", "space_group": "C2/m", "property": "band gap", "method": {"name": "HSE06, without phonons or spin–orbit coupling", "program": "our DFT code", "known_error": "In our one test on a magnet of a 4d or 5d metal HSE06's gap was about 2 eV wider than the measured one, and in 44 magnetic insulators of 3d metals it missed by 0.7 eV on average."}, "notes": ["Whether the gap is direct is judged in the zone of the magnetic cell, which is twice as large as the crystal's primitive cell and folds its bands.", "Real 4f levels can lie within the gap, and absorb light below it.", "Spin–orbit coupling, which is left out, may change this gap.", "An atomic sphere holds only a third to three quarters of a 4d or 5d ion's spin.", "The remaining notes are on the crystal's structure and ground state.", "Sm is calculated as trivalent, with its 4f electrons held in the core, so their moment and levels are left out. Its PAW file is pslibrary's, regenerated with an added f projector that was set by agreement with VASP.", "Sm's empty 4f level may really lie below the conduction band, and narrow the gap.", "The ground state's values with spin–orbit coupling are our DFT code's without it, plus the changes that VASP finds in r²SCAN, since our DFT code can't add it with our PAW files that hold 4f electrons in the core.", "The magnetic orders were compared without spin–orbit coupling, which is strong on Ir, and can change which is lowest.", "r²SCAN can choose the wrong magnetic order, or give one to a crystal that really has none."], "caution": "Some of these results are doubtful; see the notes after them.", "values": {"band_gap_eV": 0.93, "gap_type": "indirect, but nearly direct", "least_direct_gap_eV": 0.95, "band_gap_with_spin_orbit_eV": null, "sizes_of_the_largest_moments_within_atomic_spheres_μB": {"Ir": 0.82, "O": 0.14}}, "structure": {"cell": {"a": 12.541, "b": 6.062, "c": 7.366, "beta": 107.07}, "sites": [["Sm", "2a", 0, 0, 0], ["Sm", "4i", 0.3025, 0, 0.1403], ["Sm", "4i", 0.306, 0, 0.6669], ["Ir", "4h", 0, 0.2472, 0.5], ["O", "4i", -0.0002, 0, 0.326], ["O", "4i", 0.4996, 0, 0.6786], ["O", "8j", 0.1526, 0.249, 0.0752], ["O", "8j", 0.1628, 0.2642, 0.5819]], "relaxed_in": "r²SCAN", "starting_structure": "a calculated one from the Alexandria database"}, "ground_state": {"method": "r²SCAN", "program": "our DFT code", "energy_above_hull_meV_per_atom": 0, "band_gap_eV": 0.26, "band_gap_with_spin_orbit_eV": 0.3, "magnetic_order_without_4f_moments": "antiferromagnetic"}, "notes_on_the_results": {"notes": ["HSE06 was started in more than one way, since it can stay in whichever state of an open shell it begins with.", "The run that is given began from a filling of the orbitals that a search in PBEsol+U had found, with a U on the d or f orbitals in its semilocal first stage alone.", "It ends 0.6 meV per atom below the state that HSE06 reaches from r²SCAN's moments alone, on the same structure.", "Its orbitals have less symmetry than the structure, which wasn't relaxed in that state.", "A distortion would probably widen the gap, and an edge may lie at only some of the k-points that the structure makes equivalent.", "Another state of the electrons lies only 0.6 meV per atom above this one in HSE06, and has a gap of about 0.7 eV, so the result hangs on a very small difference in energy.", "HSE06 can hold up moments and open a false gap in a compound of a 4d or 5d metal that is really a metal, as many ruthenates and molybdates are.", "HSE06 with spin–orbit coupling isn't set up here for magnets. The change that the coupling makes in VASP's r²SCAN would leave a gap of 0.96 eV, but what it does to this partly filled shell there needn't hold in HSE06.", "The remaining notes are on the crystal's structure and ground state.", "The ground state's band edges weren't searched for again with spin–orbit coupling, so its gap with that may be too wide."]}, "run_times": {"this_property": ["Our DFT code, HSE06 single point with band energies, 3 runs (38 atoms, 18 k-points, bands at 7 k-points, spin-polarised): 26 to 36 min each on 32 vCPUs (Intel Xeon), summing to 89 min.", "Our DFT code, PBEsol+U single point, 5 runs (38 atoms, 6 k-points, spin-polarised): 40 s to 2.9 min each on 4 vCPUs (Intel Xeon), summing to 6.8 min.", "Our DFT code, PBEsol+U single point, 3 runs (38 atoms, 6 k-points, spin-polarised): 48 s to 2.7 min each on 16 vCPUs (Intel Xeon), summing to 4.8 min.", "Our DFT code, PBEsol+U search for the lowest filling of the orbitals (38 atoms, 6 k-points, spin-polarised, light settings): 5.8 min on 4 vCPUs (Intel Xeon).", "Together these used 50 vCPU-hours."]}}